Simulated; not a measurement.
{"formula": "ZrCu2", "space_group": "P6/mmm", "property": "electric field gradients and quadrupole couplings", "method": {"name": "r²SCAN", "program": "dft", "known_error": "In our tests on 74 crystals, 83 quadrupole couplings of various elements lay typically 10% from the measured ones, and within 25% four times in five, though small ones can be far off."}, "notes": ["The gradients are for atoms at rest. Vzz is the tensor's principal value of largest size. A coupling is the size of eQVzz/h, for the isotope's tabulated quadrupole moment Q (Stone, IAEA, INDC(NDS)-0833, 2021)."], "caution": "Some of these results are doubtful; see the notes after them.", "values": {"sites": {"Zr": {"Vzz_1e21_V_per_m2": 6.48, "asymmetry": 0.0, "isotope": "91Zr", "quadrupole_coupling_size_MHz": 27.6, "highest_NQR_line_MHz": 8.27}, "Cu": {"Vzz_1e21_V_per_m2": 5.86, "asymmetry": 0.0, "Vzz_axis": "along c", "isotope": "63Cu", "quadrupole_coupling_size_MHz": 31.1, "highest_NQR_line_MHz": 15.6}}}, "structure": {"cell": {"a": 4.262, "c": 2.885}, "sites": [["Zr", "1a", 0, 0, 0], ["Cu", "2d", "1/3", "2/3", 0.5]], "relaxed_in": "r²SCAN", "starting_structure": "a calculated one from the Alexandria database"}, "ground_state": {"method": "r²SCAN", "program": "dft", "energy_above_hull_meV_per_atom": 22, "magnetic_order": "none"}, "notes_on_the_results": {"notes": ["By Löwdin's projections, Cu's d orbitals hold 9.69 electrons, and dxy + dx²−y² − (dxz + dyz)/2 − dz² is −0.03, with z along the axis of Vzz. These counts move charge from anions to cations, so they compare only between sites with like neighbours, and to about 0.03 electron. A positive imbalance makes Vzz more positive, but uneven p orbitals, which aren't counted, often outweigh it.", "At Zr, a coarser mesh of k-points may change the gradient by up to a quarter, or by 0.04 × 10²¹ V/m² where it is small."]}, "run_times": {"this_property": ["r²SCAN single point with electric field gradients (3 atoms, 26,364 k-points): 11 s on 16 vCPUs (AMD EPYC).", "r²SCAN single point with electric field gradients (3 atoms, 10,108 k-points): 19 s on 4 vCPUs (AMD EPYC).", "r²SCAN single point (3 atoms, 5,888 k-points): 14 s on 4 vCPUs (AMD EPYC).", "Together these used 5.1 vCPU-minutes."]}}